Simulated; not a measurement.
{"material": "amorphous Hf₈₂Nb₁₈ oxide", "family": "amorphous high-κ oxides", "design": {"base": "Hf", "second": "Nb", "second_percent": 18, "third": null, "third_percent": 0, "fourth": null, "fourth_percent": 0, "nitrogen": 0}, "nominal_atomic_percent": {"Hf": 26.54, "Nb": 5.83, "O": 67.64}, "method": "One cell of this glass, which learned potentials quenched from the melt and DFT then relaxed. One cell's values scatter about the glass's. Springs kept the hot anions from pairing. So fast a quench leaves more disorder than a real glass has, and the composition may really crystallise or unmix. VASP then calculated the cells in r²SCAN+rVV10 at one k-point, without spin. A cell counts as relaxed if no force is over 0.15 eV/Å. A learned potential proposes how the ions follow a strain or a field, and directions in which it slides are pinned. That can leave one cell's modulus a fifth too high. The moduli are Voigt's averages, an upper bound. Neighbours are counted within 1.32 times the cation's usual distance to its three nearest anions, and their means are over the cations. The mean bond length averages each kind of bond's median. The formation energy is from the elements' crystals and molecules, whose runs had their own cutoff and k-meshes, with no correction. The electrons' responses are plain r²SCAN's. The spectrum is of independent electrons on a finer mesh, with the empty bands raised by HSE06's shift. Tauc's line is fitted where α is 30,000 to 200,000 per cm, and no gap is given where it ends well below the cells' lowest transitions. The index is at 633 nm, from ε∞ in a finite field, with that spectrum's dispersion.", "check_against_measurements": {"summary": "Against measurements on dense films and bulk glasses of oxides and oxynitrides, this method's mean error, and its root-mean-square error in a change, were: density 1% low and 5% (45 cases); Young's modulus 18% low and 21% (29 cases); index 1% high and 3% (34 cases); dielectric constant κ 3% low and 37% (76 cases); Tauc gap 13% low and 23% (31 cases, and 1 with no value). Over amorphous materials of all sorts, they were 1% high and 2% for 50 bond lengths, and 1% high and 13% for 53 coordination numbers. No formation energy or thermal conductivity was compared.", "properties": {"density": {"bar": "met", "least_change_taken_as_resolved": "12%"}, "Young's modulus": {"bar": "missed, with an error in a change of 21% (23% among films), against a bar of 11% and 64% for predicting no change", "least_change_taken_as_resolved": "26%"}, "refractive index": {"bar": "missed, with an error in a change of 4.1% among films, against a bar of 3.5% and 19% for predicting no change", "least_change_taken_as_resolved": "7%"}, "dielectric constant κ": {"bar": "missed, with an error in a change of 37% (45% among films), against a bar of 15% and 90% for predicting no change", "least_change_taken_as_resolved": "57%"}, "Tauc gap": {"bar": "missed, with an error in a change of 23%, against a bar of 9% and 39% for predicting no change", "least_change_taken_as_resolved": "26%"}, "mean bond length": {"bar": "missed, with an error in a change of 2.7% among films, against a bar of 2% and 22% for predicting no change", "least_change_taken_as_resolved": "4%"}, "mean coordination number": {"bar": "missed, with an error in a change of 13% (15% among films), against a bar of 10% and 69% for predicting no change", "least_change_taken_as_resolved": "17%"}}}, "atoms_in_the_cell": {"Hf": 27, "Nb": 6, "O": 69}, "density_g_per_cm3": 8.383, "youngs_modulus_gpa": 116.948, "mean_coordination": 6.242, "mean_bond_length_angstrom": 2.087, "formation_energy_ev_per_atom": -3.532, "bulk_modulus_gpa": 86.167, "shear_modulus_gpa": 45.905, "failures": [], "structure_from_the_learned_potential": {"cubic_cell_side_angstrom": 10.931, "positions_angstrom": {"Hf": [[0.699, 0.344, 5.946], [7.345, 3.594, 5.216], [0.391, 8.593, 3.933], [10.61, 10.534, 1.094], [7.222, 6.297, 7.997], [10.377, 5.348, 10.49], [8.757, 0.365, 3.961], [4.276, 7.691, 5.565], [9.902, 5.475, 3.411], [7.175, 6.749, 4.709], [1.886, 5.605, 4.854], [5.95, 9.287, 2.562], [0.316, 1.087, 9.084], [3.833, 9.694, 0.167], [2.628, 0.248, 3.178], [5.779, 6.483, 0.25], [9.123, 9.182, 6.938], [7.083, 9.273, 10.338], [8.4, 3.442, 9.16], [3.488, 6.387, 8.431], [9.209, 7.834, 1.551], [4.533, 4.909, 2.915], [5.115, 3.101, 8.304], [1.468, 3.863, 8.375], [8.151, 0.904, 7.65], [7.575, 3.518, 2.019], [2.583, 7.486, 2.117]], "Nb": [[10.611, 3.328, 5.681], [4.655, 1.978, 0.943], [4.227, 2.349, 5.022], [0.857, 8.26, 9.448], [3.546, 10.767, 7.603], [0.156, 2.641, 1.745]], "O": [[10.569, 7.403, 10.699], [10.467, 1.558, 4.839], [2.495, 1.342, 5.141], [5.147, 8.338, 10.434], [9.789, 9.468, 2.743], [4.079, 1.554, 7.134], [8.432, 3.698, 0.137], [1.69, 10.784, 7.694], [6.54, 4.501, 8.692], [4.453, 5.746, 10.015], [2.387, 8.248, 0.238], [9.798, 1.039, 2.234], [5.749, 2.865, 6.253], [9.6, 3.593, 2.541], [1.529, 1.851, 2.676], [3.874, 9.348, 2.365], [4.62, 2.47, 10.115], [5.68, 3.44, 3.84], [10.139, 0.028, 7.499], [9.288, 5.848, 1.35], [4.163, 10.573, 9.295], [0.184, 6.707, 4.793], [3.326, 0.573, 1.065], [6.818, 1.972, 8.65], [1.274, 9.858, 2.158], [3.348, 3.942, 4.708], [1.96, 2.178, 9.247], [0.506, 2.214, 7.149], [6.453, 2.019, 1.391], [7.972, 7.612, 6.488], [1.66, 10.057, 4.637], [0.591, 4.193, 0.799], [8.027, 10.79, 5.906], [9.324, 4.628, 5.291], [4.458, 1.107, 3.575], [8.678, 2.725, 6.74], [7.002, 5.357, 6.185], [5.99, 8.421, 4.426], [7.099, 8.004, 1.447], [2.564, 5.578, 2.867], [4.153, 9.583, 6.332], [10.553, 3.673, 9.237], [0.541, 4.126, 4.074], [8.946, 9.521, 0.284], [10.584, 8.285, 8.033], [7.744, 9.893, 8.493], [7.268, 7.286, 9.829], [0.98, 4.543, 6.489], [7.699, 5.019, 3.595], [2.572, 7.731, 4.195], [3.464, 4.326, 8.003], [4.504, 6.823, 1.812], [2.9, 6.456, 6.397], [6.137, 4.877, 1.461], [7.189, 10.594, 3.109], [0.214, 1.429, 0.235], [0.392, 7.271, 2.32], [5.19, 7.064, 7.434], [5.835, 10.354, 0.682], [3.826, 3.369, 1.742], [0.559, 10.08, 10.056], [10.232, 9.676, 5.297], [8.918, 5.477, 8.861], [1.33, 5.811, 9.273], [5.126, 6.144, 4.476], [8.816, 7.282, 3.591], [9.242, 1.523, 9.252], [7.958, 2.196, 3.896], [2.518, 8.199, 8.563]]}}, "structure_relaxed_by_dft": {"cubic_cell_side_angstrom": 10.868, "positions_angstrom": {"Hf": [[0.734, 0.331, 5.914], [7.296, 3.586, 5.193], [0.366, 8.52, 3.913], [10.54, 10.474, 1.039], [7.073, 6.297, 7.948], [10.047, 5.306, 10.539], [8.743, 0.382, 3.917], [4.224, 7.662, 5.467], [9.853, 5.49, 3.436], [7.111, 6.735, 4.68], [1.884, 5.537, 4.872], [5.828, 9.36, 2.544], [0.37, 1.007, 9.035], [3.624, 9.603, 0.081], [2.612, 0.197, 3.102], [5.793, 6.468, 0.323], [9.108, 9.092, 6.914], [6.949, 9.321, 10.279], [8.349, 3.443, 8.988], [3.494, 6.43, 8.377], [9.074, 7.841, 1.566], [4.48, 4.792, 2.886], [5.058, 3.038, 8.252], [1.47, 3.857, 8.369], [8.126, 0.864, 7.617], [7.607, 3.544, 1.991], [2.525, 7.347, 2.104]], "Nb": [[10.533, 3.316, 5.695], [4.76, 1.785, 0.918], [4.232, 2.255, 4.986], [0.911, 8.018, 9.394], [3.585, 10.601, 7.588], [0.204, 2.652, 1.711]], "O": [[10.385, 7.356, 10.666], [10.418, 1.551, 4.844], [2.496, 1.303, 5.079], [5.077, 8.327, 10.596], [9.715, 9.452, 2.726], [4.038, 1.483, 7.089], [8.481, 3.788, 0.07], [1.728, 10.736, 7.66], [6.496, 4.433, 8.562], [4.594, 5.771, 9.867], [2.266, 8.047, 0.231], [9.779, 1.085, 2.199], [5.738, 2.777, 6.236], [9.614, 3.634, 2.508], [1.559, 1.855, 2.65], [3.754, 9.218, 2.285], [4.63, 2.353, 10.064], [5.652, 3.349, 3.837], [10.106, 0.003, 7.463], [9.004, 5.839, 1.415], [4.4, 10.45, 9.214], [0.191, 6.661, 4.818], [3.226, 0.518, 1.01], [6.8, 1.936, 8.618], [1.229, 9.729, 2.115], [3.344, 3.86, 4.737], [1.971, 2.174, 9.216], [0.545, 2.205, 7.14], [6.576, 2.024, 1.304], [7.907, 7.571, 6.466], [1.653, 9.974, 4.582], [0.575, 4.222, 0.718], [8.016, 10.746, 5.852], [9.266, 4.656, 5.3], [4.486, 0.939, 3.518], [8.644, 2.755, 6.74], [6.897, 5.337, 6.142], [5.911, 8.389, 4.35], [6.986, 8.04, 1.496], [2.504, 5.447, 2.876], [4.145, 9.564, 6.187], [10.478, 3.82, 9.124], [0.533, 4.088, 4.093], [8.802, 9.539, 0.292], [10.603, 8.204, 7.965], [7.712, 9.834, 8.437], [7.173, 7.354, 9.777], [0.969, 4.532, 6.493], [7.643, 5.005, 3.596], [2.525, 7.641, 4.163], [3.462, 4.333, 8.001], [4.397, 6.657, 1.779], [2.875, 6.454, 6.395], [6.118, 4.838, 1.48], [7.158, 10.586, 3.078], [0.235, 1.421, 0.211], [0.281, 7.129, 2.339], [5.165, 7.128, 7.339], [5.662, 10.47, 0.708], [3.92, 3.171, 1.76], [0.609, 9.957, 10.023], [10.191, 9.603, 5.284], [8.778, 5.524, 8.809], [1.453, 6.03, 9.116], [5.061, 6.092, 4.421], [8.766, 7.303, 3.631], [9.254, 1.565, 9.171], [7.986, 2.237, 3.857], [2.674, 8.377, 8.607]]}}, "run_times": ["melt and quench on the learned potential PET-MAD-S 1.6 (with VASP's single points, to correct its pressure), 6 runs (102 atoms): 7,033 to 10,134 s each on 4 vCPUs (AMD EPYC).", "r²SCAN+rVV10 relaxation in VASP, 6 runs (102 atoms): 496 to 2,110 s each on 16 vCPUs (AMD EPYC).", "r²SCAN response to a field in VASP, 4 runs (102 atoms): 2,289 to 3,598 s each on 16 vCPUs (AMD EPYC, Intel Xeon).", "r²SCAN+rVV10 force constants in VASP, 4 runs (102 atoms): 687 to 1,152 s each on 16 vCPUs (AMD EPYC).", "r²SCAN+rVV10 elastic constants in VASP, 6 runs (102 atoms): 1,010 to 1,857 s each on 16 vCPUs (AMD EPYC, Intel Xeon).", "HSE06 levels in VASP, 4 runs (102 atoms): 216 to 441 s each on 16 vCPUs (AMD EPYC, Intel Xeon).", "r²SCAN optical spectrum in VASP, 4 runs (102 atoms): 672 to 1,173 s each on 16 vCPUs (AMD EPYC)."]}